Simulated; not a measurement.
{"formula": "NbPd15Zn4", "space_group": "P4/mmm", "property": "Bader charges", "method": {"name": "r²SCAN, with Bader's analysis of the density", "program": "our DFT code", "known_error": "In our tests on over 100 crystals, our DFT code's and VASP's mean charges of an element differed by 0.01 e in the median, and by about 0.3 e at most, in perchlorates, where our DFT code's match a calculation with all the electrons."}, "notes": ["Sites are numbered by element in the order of the structure's list, and are given only where an element's atoms differ by 0.05 e or more.", "A Bader charge is not an oxidation state: in a salt it's usually smaller, and in an alloy it also counts how the atoms share the space.", "Our own script averages the atoms' charges, and gives any maximum of the density on a bond between two like atoms of a non-metal or metalloid to those atoms.", "Electrons between the atoms, as in an electride, count as an atom's unless the density has a maximum there."], "structure": {"cell": {"a": 3.896, "c": 19.357}, "sites": [["Nb", "1a", 0, 0, 0], ["Pd", "1c", 0.5, 0.5, 0], ["Pd", "2e", 0, 0.5, 0.5], ["Pd", "2h", 0.5, 0.5, 0.201], ["Pd", "2h", 0.5, 0.5, 0.4013], ["Pd", "4i", 0, 0.5, 0.1001], ["Pd", "4i", 0, 0.5, 0.3018], ["Zn", "2g", 0, 0, 0.2043], ["Zn", "2g", 0, 0, 0.4001]], "relaxed_in": "r²SCAN", "starting_structure": "a calculated one from the Alexandria database"}, "values": {"mean_charges_e": {"Nb": 1.56, "Pd": -0.25, "Zn": 0.56}, "charges_of_unlike_sites_e": {"Pd1": -0.45, "Pd2": -0.19, "Pd3": -0.21, "Pd4": -0.19, "Pd5": -0.34, "Pd6": -0.2}, "mean_basin_volumes_Å3": {"Nb": 12.4, "Pd": 15.7, "Zn": 11.3}}, "ground_state": {"method": "r²SCAN", "program": "our DFT code", "energy_above_hull_meV_per_atom": 54, "magnetic_order": "none"}, "run_times": {"this_property": ["Our DFT code, r²SCAN single point with Bader charges (20 atoms, 864 k-points): 26 s on 16 vCPUs (AMD EPYC)."]}}